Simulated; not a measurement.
{"formula": "C8H10O2", "space_group": "P2_1/c", "property": "relaxed structure and formation energy", "method": {"name": "r²SCAN+rVV10", "program": "dft", "known_error": "On molecular and organic crystals with hydrogen in our tests, none with a Hubbard U, it put 14 formation energies 0.1 eV per atom below their measured enthalpies, and made volumes 5% too small, on average. Its competing phases and elements may have used any of our builds. Put on one zero, their energies agreed within 0.13 meV per atom in nine of ten, but about one magnetic run in fifty ended in another state."}, "notes": ["A learned potential took the relaxation's first steps, and DFT finished it. No distortion of lower symmetry was looked for, except any that an order of spins or orbitals brings, so the crystal may be unstable against one.", "The hull is built from a list of measured and predicted phases of these elements, in the same method. Most of those were relaxed by a learned potential and then loosely by DFT, which in a few left the potential's cell as it was.", "The formation energy leaves out zero-point energy, which matters with so much hydrogen.", "The cohesive energy is relative to free atoms, and not to free molecules.", "An organic compound can lie far above the hull and still keep, since its bonds change only over high barriers.", "The groups are judged by their atoms' distances, and leave out bonds to metals.", "A label such as C1 counts that element's sites, in the structure's order.", "The formation energy is relative to graphite, H₂ molecules and O₂ molecules.", "Our list of phases has no other structure of this formula, so none was compared.", "In a crystal of molecules, the gap in r²SCAN+rVV10 was typically 35 to 45% narrower than by G₀W₀ in our tests."], "structure": {"cell": {"a": 14.832, "b": 4.24, "c": 10.421, "beta": 95.21}, "sites": [["C", "4e", 0.0813, 0.1389, 0.3805], ["C", "4e", 0.141, 0.2559, 0.2819], ["C", "4e", 0.2348, 0.1224, 0.2918], ["C", "4e", 0.2628, 0.565, 0.7003], ["C", "4e", 0.2961, 0.2246, 0.4067], ["C", "4e", 0.357, 0.6913, 0.7012], ["C", "4e", 0.3913, 0.1112, 0.4044], ["C", "4e", 0.4185, 0.5762, 0.8129], ["H", "4e", 0.0362, 0.6923, 0.0589], ["H", "4e", 0.105, 0.2081, 0.1877], ["H", "4e", 0.1433, -0.0132, 0.7919], ["H", "4e", 0.2155, 0.6302, 0.6186], ["H", "4e", 0.2682, 0.1453, 0.4954], ["H", "4e", 0.2949, 0.0163, 0.9133], ["H", "4e", 0.3556, 0.5493, 0.2004], ["H", "4e", 0.3854, 0.6312, 0.6103], ["H", "4e", 0.44, 0.1899, 0.482], ["H", "4e", 0.4887, 0.6502, 0.816], ["O", "4e", 0.0022, 0.2189, 0.8741], ["O", "4e", 0.1033, 0.5694, 0.9596]], "relaxed_in": "r²SCAN+rVV10", "before_relaxation": {"source": "a measured one from the Crystallography Open Database", "space_group": "P2_1/c", "cell": {"a": 14.954, "b": 4.415, "c": 10.711, "beta": 95.05}, "sites": [["C", "4e", 0.0812, 0.1366, 0.3818], ["C", "4e", 0.14, 0.2485, 0.2853], ["C", "4e", 0.2332, 0.1202, 0.2942], ["C", "4e", 0.261, 0.5581, 0.705], ["C", "4e", 0.2946, 0.2144, 0.4045], ["C", "4e", 0.3534, 0.6777, 0.7055], ["C", "4e", 0.3875, 0.1043, 0.402], ["C", "4e", 0.4143, 0.5737, 0.8134], ["H", "4e", 0.031, 0.683, 0.064], ["H", "4e", 0.1073, 0.209, 0.203], ["H", "4e", 0.1399, 0.036, 0.7937], ["H", "4e", 0.2176, 0.607, 0.6304], ["H", "4e", 0.2668, 0.153, 0.483], ["H", "4e", 0.2932, 0.062, 0.917], ["H", "4e", 0.3524, 0.602, 0.201], ["H", "4e", 0.3779, 0.626, 0.625], ["H", "4e", 0.4293, 0.175, 0.471], ["H", "4e", 0.479, 0.644, 0.818], ["O", "4e", 0.0032, 0.226, 0.8775], ["O", "4e", 0.1026, 0.5647, 0.9573]]}}, "values": {"formation_energy_eV_per_atom": -0.254, "energy_above_hull_meV_per_atom": 163, "cohesive_energy_eV_per_atom": 4.79, "band_gap_eV": 3.72, "gap_is_direct": false, "least_direct_gap_eV": 3.98, "density_g_per_cm3": 1.41, "volume_Å3_per_atom": 8.16, "magnetic_order": "none", "covalent_groups_of_non_metals_per_formula_unit": {"C8H10O2": 1}, "dimensions_of_bonding": 0, "is_polar": false, "nearest_neighbours_Å": {"H–O": 1.01, "C–H": 1.09, "C–O": 1.23, "C–C": 1.33}, "neighbours": {"C1": "2 O at 1.23 and 1.31 Å (123° apart) and 1 C at 1.50 Å", "C2, C5 and C6": "2 H at 1.09 to 1.10 Å (103 to 106° apart) and 2 C at 1.49 to 1.50 Å (C–C–C 113 to 115°)", "C3": "3 C (1 at 1.34 and 2 at 1.50 Å)", "C4": "1 H at 1.09 Å and 2 C at 1.34 and 1.50 Å (C–C–C 124°)", "C7 and C8": "1 H at 1.09 Å and 2 C (1 at 1.33 and 1 at 1.49 Å) (C–C–C 123°)", "H1": "1 O at 1.01 Å, facing 1 O at 1.59 Å (O–H···O 175°)", "H2, H3, H4, H5, H6, H7, H8, H9 and H10": "1 C at 1.09 to 1.10 Å", "O1": "1 H at 1.01 Å and 1 C at 1.31 Å", "O2": "1 C at 1.23 Å"}, "lowest_mixture_of_other_formulas": [{"formula": "CH4", "space_group": "I-43m", "share_of_atoms": 0.375, "formation_energy_eV_per_atom": -0.258, "structure_is_from": "the Materials Project"}, {"formula": "C", "share_of_atoms": 0.325}, {"formula": "H2O", "space_group": "R-3", "share_of_atoms": 0.3, "formation_energy_eV_per_atom": -1.067, "structure_is_from": "the Materials Project"}], "energy_above_that_mixture_meV_per_atom": 163}, "measured": ["Measured at 203 K: a = 14.954 Å, b = 4.415 Å, c = 10.711 Å and β = 95.05° (Acta Crystallographica E, 2006; COD 2208870). The relaxed volume is 7.3% smaller. In the measured cell, the relaxed fractional coordinates put every atom but H within 0.10 Å of its measured place, and every H within 0.24 Å. A measured place of H is often rough, above all where it was found with X-rays, which hardly see H and put it too near the atom that it is bonded to."], "notes_on_the_results": {"notes": ["Its volume ends 7% smaller than in the measured structure from which it began. The calculation leaves out thermal and zero-point expansion.", "The strongest bonds, judged by their lengths, form separate C₈H₁₀O₂ groups, and the shortest contact between those is H–O at 1.59 Å. Between atoms other than H it is O–O at 2.60 Å.", "No moments survive from a start with parallel spins.", "The band gap is indirect, from a point near k = (0.5, 0.45, 0) to Γ. The least direct gap lies at a point near k = (0.5, 0.38, 0). Here k is in the reciprocal axes of the conventional cell."]}, "run_times": {"relaxation_and_ground_state": ["The learned potential PET-MAD, first guess at the structure, which DFT may not use (80 atoms): 40 s on 4 vCPUs (AMD EPYC).", "r²SCAN+rVV10 single point (80 atoms, 16 k-points, spin-polarised): 29 s on 16 vCPUs (Intel Xeon).", "r²SCAN+rVV10 relaxation, 3 runs (80 atoms): from 13 s (16 k-points, 2 steps) to 50 s (16 k-points, 15 steps) on 16 vCPUs (Intel Xeon), summing to 89 s.", "r²SCAN+rVV10 single point with band energies, 3 runs (80 atoms, 16 k-points): from 15 s (bands at 18 k-points) to 36 s (bands at 53 k-points) on 16 vCPUs (Intel Xeon), summing to 70 s.", "Together these used 53 vCPU-minutes."]}}